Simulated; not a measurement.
{"formula": "CrTeCl", "space_group": "P3m1", "property": "one free layer's structure and bands, and the energy to peel it off the crystal", "method": {"name": "r²SCAN+rVV10, with HSE06 for the gap that is marked so", "program": "dft", "known_error": "Layers with moments or a Hubbard U are all but untested against measurement, and in our tests of r²SCAN+rVV10 on others its exfoliation energies lay within the wide scatter of measurements for three crystals and 35% under the one measurement for a fourth, the gaps of 11 monolayers were on average a fifth narrower than tunnelling spectra give on a substrate (which itself narrows them), and the ionisation energies of three dichalcogenides were within 0.15 eV of the usual values on a substrate, so that with the narrow gaps their affinities came out 0.4 to 0.6 eV too large, while wide-gap BN's ionisation energy was 1.5 eV too small. Those tests were all without HSE06."}, "notes": ["The layer is polar, so its ionisation energies and affinities are for its lower face and then its upper one, by the heights in its structure.", "The layer's other figures leave out spin–orbit coupling.", "The free layer keeps the order of spins that it has within the crystal, though the crystal as a whole is antiferromagnetic, and no other was tried.", "The shortest contact between the crystal's layers is Cl–Cl.", "The layer was relaxed with about 14 Å of vacuum between its images, keeping its symmetry, and wasn't tested for distortions or unstable vibrations. Its cell is converged to about 0.3% by its stress, with any steps made between relaxations in fixed cells.", "The space group and the ground state are the bulk crystal's, as are the sizes of the errors in the later notes, though their warnings about the method hold for the layer too.", "The remaining notes are on the crystal's structure and ground state.", "Without a U, the gap in r²SCAN+rVV10 of a compound with moments on an open d shell can be several times too narrow.", "With spin–orbit coupling a gap in r²SCAN+rVV10 is usually too narrow, so it needn't be nearer the real one than the gap without.", "r²SCAN+rVV10 can choose the wrong magnetic order, or give one to a crystal that really has none."], "caution": "Some of these results are doubtful; see the notes after them.", "structure": {"free_layer": {"layer_group_in_its_standard_setting": "p3m1", "cell": {"a": 3.686, "b": 3.686, "gamma": 120.0}, "columns": ["element", "x", "y", "height_Å", "moment_within_its_sphere_μB"], "atoms": [["Cr", 0.6667, 0.3333, 0.117, 3.08], ["Te", 0.0, 0.0, -1.483, -0.23], ["Cl", 0.3333, 0.6667, 1.483, 0.0]], "relaxed_in": "r²SCAN+rVV10"}, "bulk_crystal": {"cell": {"a": 3.694, "c": 12.424}, "sites": [["Cr", "1a", 0, 0, 0], ["Cr", "1b", "1/3", "2/3", 0.458], ["Te", "1a", 0, 0, 0.5865], ["Te", "1c", "2/3", "1/3", 0.8713], ["Cl", "1b", "1/3", "2/3", 0.1092], ["Cl", "1c", "2/3", "1/3", 0.3486]], "relaxed_in": "r²SCAN+rVV10", "starting_structure": "a calculated one from the Alexandria database"}}, "values": {"exfoliation_energy_meV_per_Å2": 16.2, "exfoliation_energy_meV_per_atom": 64, "layer_band_gap_eV": 0.73, "layer_gap_is_direct": false, "layer_least_direct_gap_within_one_spin_eV": 1.93, "layer_valence_top_at": "Γ", "layer_conduction_bottom_at": "K", "layer_band_gap_hse06_eV": 1.02, "layer_band_gap_with_spin_orbit_eV": 0.49, "layer_ionisation_energy_eV": [5.26, 5.33], "layer_electron_affinity_eV": [4.53, 4.6], "layer_step_in_vacuum_level_eV": 0.07, "layer_magnetic_order": "ferromagnetic", "layer_net_moment_μB_per_formula_unit": 3.0, "layer_thickness_between_outermost_nuclei_Å": 2.97, "layer_strain_when_freed_percent": -0.2, "layer_spacing_in_the_crystal_Å": 6.21, "shortest_contact_between_layers_Å": 3.66}, "ground_state": {"method": "r²SCAN+rVV10", "program": "dft", "energy_above_hull_meV_per_atom": 14, "magnetic_order": "antiferromagnetic"}, "notes_on_the_results": {"notes": ["The edges of the layer's gap belong to opposite spins.", "Where the edges lie is less sure than the gap, since other valleys may come close.", "In HSE06, by the DFT code, at the same positions and without spin–orbit coupling or a dipole correction, the layer's gap is 1.02 eV. The crystal's gap in HSE06 is 0.97 eV.", "In the DFT code's r²SCAN+rVV10, with no dipole correction, the layer's gap is 0.49 eV with spin–orbit coupling and 0.73 eV without. The run with the coupling was started with the spins along the layer's normal.", "The remaining notes are on the crystal's structure and ground state.", "The crystal's relaxation began in space group Cm with 6 atoms in the primitive cell, and ended within 0.03 Å of the higher symmetry of space group P3m1."]}, "run_times": {"this_property": ["r²SCAN+rVV10 single point, 3 runs (12 atoms, 162 k-points, spin-polarised): 21 to 47 s each on 16 vCPUs, summing to 1.9 min.", "r²SCAN+rVV10 single point, 3 runs (3 atoms, 81 k-points, spin-polarised, cell with vacuum): 5 to 15 s each on 4 vCPUs, summing to 35 s.", "r²SCAN+rVV10 relaxation in a fixed cell, 6 runs (3 atoms, 81 k-points, spin-polarised, cell with vacuum): from 7 s (4 steps) to 14 s (5 steps) on 4 vCPUs, summing to 59 s.", "r²SCAN+rVV10 single point with band energies, 5 runs (3 atoms, spin-polarised, cell with vacuum): from 8 s (98 k-points, bands at 20 k-points) to 19 s (81 k-points, bands at 31 k-points) on 4 vCPUs, summing to 68 s.", "HSE06 single point with band energies, 4 runs (36 k-points, spin-polarised): from 36 s (3 atoms, bands at 7 k-points, cell with vacuum) to 2.3 min (12 atoms, bands at 6 k-points) on 16 vCPUs (Intel Xeon), summing to 5.5 min.", "PBEsol+U single point, 12 runs (16 k-points, spin-polarised): from 3 s (3 atoms, cell with vacuum) to 9 s (12 atoms) on 4 vCPUs, summing to 74 s.", "PBEsol+U search for the lowest filling of the orbitals, 2 runs (16 k-points, spin-polarised, light settings): 14 s (3 atoms, cell with vacuum) and 36 s (12 atoms) on 4 vCPUs (AMD EPYC).", "r²SCAN+rVV10+SOC single point with band energies (3 atoms, 98 k-points, bands at 20 k-points, cell with vacuum): 16 s on 4 vCPUs (AMD EPYC).", "r²SCAN+rVV10+SOC single point with band energies (3 atoms, 98 k-points, with a search for the band edges over many further k-points, cell with vacuum): 9 s on 16 vCPUs (AMD EPYC).", "Together these used 2.3 vCPU-hours."]}}